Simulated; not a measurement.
{"formula": "SrSn2As2", "space_group": "R-3m", "property": "surface energy and work function", "of": {"face": "(0 1 -1 5)", "termination": "SnAs, with Sr at 0.12 Å beneath it as cut"}, "method": {"name": "r²SCAN+rVV10 on a slab", "program": "dft", "known_error": "In our r²SCAN tests, work functions were 0.2 eV too low on average and up to 0.7 (37 faces of 16 crystals), and five elements' mean surface energies within 21% of measurement; compounds' are untested."}, "notes": ["The surface stress is rough: in our test on one face of a metal, it went from 0.8 to 1.9 N/m with the mesh and the thickness.", "The cut breaks 4.4 Sn–As (2.79 Å), 4.4 Sr–As (3.14 Å) and 2.2 Sn–Sn (3.32 Å) bonds per nm², for the two new faces together.", "The slab is bare and stoichiometric. A learned potential (PET-OMat) chose its cut and starting positions, from which r²SCAN+rVV10 relaxed it. A reconstruction may have been missed, and no other thickness was tried.", "The values leave out spin–orbit coupling."], "caution": "The crystal's structure or ground state is in some doubt; see the notes after the results.", "structure": {"cell": {"a": 4.225, "c": 26.698}, "sites": [["Sr", "3a", 0, 0, 0], ["Sn", "6c", 0, 0, 0.2088], ["As", "6c", 0, 0, 0.4072]], "relaxed_in": "r²SCAN+rVV10", "starting_structure": "a measured one from the Crystallography Open Database", "slab": {"atoms": 25, "thickness_A": 15.1, "surface_cell": {"a": 4.22, "b": 10.99, "gamma": 78.9}}}, "values": {"surface_energy_J_per_m2": 0.52, "work_function_eV": 3.37, "tensile_surface_stress_averaged_over_directions_N_per_m": 0.3, "outer_atoms_move_out_from_slab_middle_A": {"As": -0.02, "Sn": -0.34}}, "ground_state": {"method": "r²SCAN+rVV10", "program": "dft", "energy_above_hull_meV_per_atom": 0, "magnetic_order": "none"}, "notes_on_the_results": {"notes": ["The slab has a gap of 0.15 eV, at whose middle the Fermi level is taken.", "The remaining notes are on the crystal's structure and ground state.", "The ground state's bands, in r²SCAN+rVV10, touch or overlap only slightly, and that functional can close a real gap."]}, "run_times": {"this_property": ["The learned potential PET-OMat, first guess at the structure, which DFT may not use (5 atoms): 11 s on 4 vCPUs (AMD EPYC).", "The learned potential PET-OMat, screening and relaxations of candidate slabs, 3 runs (at most 112 atoms): from 25 s (1 face) to 76 s (14 faces) on 16 vCPUs (Intel Xeon), summing to 2.1 min.", "r²SCAN+rVV10 relaxation in a fixed cell, 3 runs (cell with vacuum): from 12 s (10 atoms, 81 k-points, 4 steps) to 60 s (25 atoms, 36 k-points, 5 steps) on 16 vCPUs (AMD EPYC), summing to 2.1 min.", "r²SCAN+rVV10 single point, 4 runs: from 23 s (10 atoms, 169 k-points, cell with vacuum) to 67 s (5 atoms, 1,482 k-points) on 4 vCPUs (AMD EPYC), summing to 3.1 min.", "r²SCAN+rVV10 single point, 2 runs (25 atoms, cell with vacuum): 51 s (78 k-points) and 70 s (65 k-points) on 16 vCPUs (AMD EPYC).", "r²SCAN+rVV10 single point with band energies, 3 runs (cell with vacuum): from 18 s (10 atoms, 169 k-points, bands at 16 k-points) to 64 s (25 atoms, 65 k-points, bands at 24 k-points) on 16 vCPUs (AMD EPYC), summing to 2.3 min.", "Together these used 2.5 vCPU-hours.", "These runs were for 3 cuts of its faces together."]}}